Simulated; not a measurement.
{"material": "amorphous Al₆₀Hf₂₈Si₁₂ oxynitride with 30% N", "nominal_atomic_percent": {"Al": 24.21, "Hf": 11.3, "N": 17.89, "O": 41.75, "Si": 4.84}, "how_its_cells_were_made": "The learned potential PET-MAD-S 1.6 cooled 6 melts of about 100 atoms (starting temperature 3800 to 4500 K) at 84 to 99 K/ps, with its pressure corrected to DFT's, to 45% of their starting temperature, and then to 300 K in a few ps. VASP, in r²SCAN+rVV10 without spin, then relaxed each glass's atoms and volume at 0 K. Springs kept the hot anions from pairing. So fast a quench leaves more disorder than a real glass has, and the composition may really crystallise or unmix.", "cell": "Number 5 of 6. One cell's values scatter about the glass's.", "atoms_in_the_cell": {"Al": 25, "Hf": 11, "N": 17, "O": 42, "Si": 4}, "structure": {"method": "A learned potential's quench, last relaxed in r²SCAN+rVV10 by our DFT code.", "cubic_cell_side_angstrom": 10.458, "positions_angstrom": {"Al": [[0.09, 0.02, 8.44], [4.66, 3.36, 1.97], [2.48, 6.21, 2.11], [10.26, 0.13, 0.95], [0.14, 4.0, 3.35], [6.23, 7.47, 9.38], [4.3, 1.13, 7.31], [4.04, 4.24, 6.79], [8.26, 6.83, 6.92], [5.08, 0.38, 2.89], [8.92, 4.04, 5.76], [5.58, 2.07, 9.47], [5.84, 6.29, 5.4], [10.45, 8.59, 2.71], [1.99, 5.37, 9.12], [3.46, 8.9, 2.01], [0.16, 2.99, 0.82], [9.04, 6.43, 4.28], [4.36, 9.9, 10.01], [6.83, 3.75, 7.53], [7.08, 4.69, 0.41], [0.05, 10.03, 5.43], [3.5, 8.98, 5.22], [5.53, 8.74, 7.04], [9.41, 5.85, 1.3]], "Hf": [[0.88, 7.42, 6.93], [2.52, 2.34, 9.88], [7.75, 9.55, 4.36], [1.46, 2.22, 6.19], [9.85, 4.13, 8.56], [1.52, 7.95, 10.37], [2.16, 1.11, 3.25], [7.67, 1.17, 6.79], [7.8, 2.7, 3.32], [5.99, 6.82, 2.21], [7.15, 9.94, 1.11]], "N": [[9.76, 1.58, 10.45], [9.02, 4.59, 4.08], [1.05, 3.74, 9.68], [5.12, 9.78, 1.28], [6.96, 1.15, 10.3], [1.65, 3.09, 4.12], [6.9, 0.71, 3.29], [1.45, 0.6, 5.09], [5.89, 2.02, 7.5], [10.45, 9.37, 9.92], [7.59, 8.36, 10.26], [4.03, 1.01, 9.15], [5.62, 6.02, 0.01], [3.61, 4.77, 8.48], [4.27, 3.32, 0.19], [8.32, 2.69, 8.23], [3.61, 9.89, 3.58]], "O": [[8.99, 0.53, 5.35], [2.08, 7.37, 8.6], [8.75, 0.26, 8.33], [0.26, 9.39, 7.05], [5.71, 4.8, 6.5], [7.68, 5.82, 1.66], [1.6, 7.89, 2.07], [9.83, 6.62, 5.86], [9.27, 7.55, 8.2], [9.62, 2.45, 2.62], [3.29, 4.96, 5.41], [0.72, 5.51, 7.84], [0.89, 10.26, 2.33], [1.72, 2.01, 1.22], [6.64, 7.28, 7.63], [9.07, 9.61, 1.88], [2.86, 9.34, 0.32], [2.26, 6.03, 0.35], [3.39, 2.54, 6.63], [2.06, 8.05, 5.52], [7.64, 2.81, 5.46], [10.3, 3.33, 6.54], [8.75, 4.66, 10.23], [6.49, 3.52, 1.89], [4.84, 7.75, 5.68], [4.2, 10.01, 6.54], [5.08, 8.76, 8.85], [6.23, 3.94, 9.27], [5.79, 5.73, 3.76], [7.54, 7.06, 5.22], [6.84, 9.74, 6.21], [8.22, 5.0, 7.14], [6.87, 8.44, 2.91], [9.77, 8.86, 4.34], [1.52, 5.6, 3.54], [9.66, 6.97, 2.73], [3.97, 7.22, 2.22], [10.05, 7.0, 0.12], [4.18, 1.91, 2.83], [3.55, 4.58, 2.67], [1.28, 1.3, 8.11], [0.11, 4.55, 1.66]], "Si": [[2.61, 4.49, 4.05], [4.72, 4.72, 9.73], [8.4, 1.51, 9.47], [9.17, 8.14, 9.72]]}}, "density": {"method": "The volume that VASP's r²SCAN+rVV10 gave after the learned potential's quench.", "known_error": "It was 4% from the measured density (root mean square) in 45 oxide glasses and dense films.", "g_per_cm3": 5.31}, "thermal_conductivity": {"method": "Calculated by the harmonic theory of Allen and Feldman, in r²SCAN+rVV10 without spin, by our plane-wave PAW DFT code. That relaxed the cell's atoms again at its volume, to 0.003 eV/Å, and found its force constants by perturbation theory, at 500 eV and Γ. They were interpolated to 4×4×4 wavevectors, with the long-ranged forces of the Born charges. A mode's diffusivity sums its couplings to the others by the heat flux, and we gave that sum's delta function a Gaussian's standard deviation of 1.5 meV, which is four spacings of the lower half of the modes. The modes have Bose–Einstein statistics, and the structure is frozen at every temperature. Anharmonicity, the long free paths of sound waves, any electrons' heat and a film's interfaces are left out.", "known_error": "It usually reads low, and it failed its check on films. For about 55 bulk oxide glasses at room temperature, it gave a median 0.8 of the measured value, and 0.65 to 1.1 for eight in ten. About a quarter of those were measured as diffusivities, which we multiplied by our own heat capacities. For 19 oxide and nitride films the median was 0.8 too, but that range was 0.5 to 1.6, and it predicted the changes between one laboratory's films no better than assuming none. In–Zn and In–Ga–Zn oxides read 0.45 to 0.75, and no oxide of Hf or Zr could be checked. Other temperatures are nearly unchecked, and the cold values can be much lower still, as Si₃N₄'s was at 100 K.", "at_300_k_w_per_m_k": 0.976, "along_x_y_and_z_at_300_k_w_per_m_k": [0.9, 0.978, 1.05], "by_temperature_w_per_m_k": {"100 K": 0.378, "150 K": 0.589, "200 K": 0.756, "250 K": 0.882, "300 K": 0.976, "400 K": 1.1, "500 K": 1.17, "600 K": 1.21}}, "dielectric_response": {"method": "Perturbation theory in r²SCAN+rVV10 by our DFT code, on a shifted 2×2×2 mesh, with the ions' part from the harmonic modes at Γ. One soft mode can dominate that part in a cell.", "known_error": "These weren't themselves checked against measurements. In 356 oxide cells both constants were a median 2% above those of a method in VASP, whose static constant erred by about 25% against measured oxides. That one was 1.6 to 1.8 times too high for five of nine films with much La or Zr, and only 0.4 to 0.6 of the four highest measured constants, those of Nb₂O₅, SrTa₂O₆, LaLuO₃ and a bismuth borate.", "electronic_dielectric_constant": 3.77, "static_dielectric_constant": 12.7, "mean_born_charges_e": {"Al": 2.85, "Hf": 4.52, "N": -2.54, "O": -2.13, "Si": 2.99}}, "run_times": ["r²SCAN+rVV10 relaxation, perturbation theory with a field and Allen–Feldman sums in our DFT code (99 atoms): 452 s on 16 vCPUs (AMD EPYC)."]}